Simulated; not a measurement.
{"formula": "K3Np2PuS6", "space_group": "C2/m", "property": "effective masses", "method": {"name": "r²SCAN+rVV10 without spin–orbit coupling or phonons, as the bare bands' conductivity masses, averaged over each edge's carriers at 300 K", "program": "The DFT code and BoltzTraP2 26.3.1", "known_error": "We have no test on magnets or on bands as narrow as its electrons', whose masses depend strongly on the functional, and whose real carriers often hop as small polarons."}, "notes": ["A carrier's mass is the harmonic mean over directions.", "The distance to the next band is the least at one k-point, among the states within 0.1 eV of the edge.", "A density-of-states mass is that of one band with both spins which would hold as many carriers.", "The moments are held in their order, which a real crystal may have lost at 300 K. Another order, even of nearly the same energy, can halve or double a heavy mass.", "Values are capped at 50 mₑ. A heavier mass is only rough, and the interpolation's noise can make it far too light.", "In reality an actinide's 5f bands are much changed by spin–orbit coupling and by correlation, which are left out, so the figures for any edge that is made of them are only a rough guide.", "Coordinates of k are in the reciprocal axes of the conventional cell.", "The remaining notes are on the crystal's structure and ground state.", "A partly filled 5f shell has several states in r²SCAN, and a calculation can end in one that is up to 0.1 eV per atom above the lowest, with another gap and another ranking of the magnetic orders.", "The ground state's moments on neptunium and plutonium are the spins alone, without the orbital moments that spin–orbit coupling brings. The real moments on neptunium and plutonium, and their order, may be quite different, or they may vanish.", "r²SCAN puts the filled 5f levels of neptunium and plutonium too high and the empty ones too low, so the real gap may be much wider than r²SCAN's.", "With spin–orbit coupling a gap in r²SCAN+rVV10 is usually too narrow, so it needn't be nearer the real one than the gap without.", "r²SCAN+rVV10 can choose the wrong magnetic order, or give one to a crystal that really has none."], "caution": "Some of these results are doubtful; see the notes after them.", "values": {"electron_mass_mₑ": 4.0, "electron_masses_by_direction_mₑ": {"along b": 2.1, "along a": 3.9, "normal to the ab plane": 42}, "electron_density_of_states_mass_mₑ": 6.3, "effective_density_of_conduction_states_at_300_K_per_cm3": 3.9e+20, "conduction_bottom_at": "near k = (0.38, 0.45, −0.42)", "distance_to_the_next_conduction_band_of_its_spin_eV": 0.0, "distance_to_the_conduction_bottom_of_the_other_spin_eV": 0.64, "hole_mass_mₑ": 2.2, "hole_masses_by_direction_mₑ": {"along b": 1.2, "along a": 1.9, "normal to the ab plane": "over 50"}, "hole_density_of_states_mass_mₑ": 3.4, "effective_density_of_valence_states_at_300_K_per_cm3": 1.6e+20, "valence_top_at": "Γ", "distance_to_the_next_valence_band_of_its_spin_eV": 0.02, "distance_to_the_valence_top_of_the_other_spin_eV": 2.12}, "structure": {"cell": {"a": 7.175, "b": 12.407, "c": 7.635, "beta": 108.3}, "sites": [["K", "2a", 0, 0, 0], ["K", "4g", 0, 0.3333, 0], ["Np", "4h", 0, 0.1665, 0.5], ["Pu", "2d", 0, 0.5, 0.5], ["S", "4i", 0.2358, 0, 0.7076], ["S", "8j", 0.2353, 0.3335, 0.7072]], "relaxed_in": "r²SCAN+rVV10", "starting_structure": "a calculated one from the Alexandria database"}, "ground_state": {"method": "r²SCAN+rVV10", "program": "dft", "energy_above_hull_meV_per_atom": 0, "magnetic_order": "ferromagnetic", "kind_of_order_is_decided_in_this_method": false}, "notes_on_the_results": {"notes": ["Holes, whose edge lies at Γ: 1.19 mₑ along b, 1.88 along a and 65 normal to the ab plane, with a harmonic mean of 2.16. Their density-of-states mass, that of one band with both spins which would hold as many carriers as all their valleys do, is 3.44 mₑ. At the edge's own wavevector, the next band of its spin lies 0.06 eV lower. Among the states within 0.1 eV of the edge, that vertical distance falls to about 0.02 eV. The other spin's edge lies about 2.12 eV lower.", "HSE06 puts the conduction bottom at zone-boundary point k = (0.5, 0.5, −0.5), so the electrons' masses may differ from these.", "The gap of these bands, 0.65 eV, is well under HSE06's, 1.35, so their edges may be other states than the real ones, or have other shapes.", "A check of the slopes at some points suggests that the interpolation makes the holes about 9% too heavy.", "The remaining notes are on the crystal's structure and ground state.", "The magnetic order is undecided, since the lowest states are too close to rank with confidence."]}, "run_times": {"this_property": ["r²SCAN+rVV10 single point with band energies, 6 runs (12 atoms, 162 k-points, spin-polarised): from 4.6 min (bands at 162 k-points) to 9.7 min (bands at 320 k-points) on 16 vCPUs, summing to 35 min.", "BoltzTraP2, band interpolation and Boltzmann transport (12 atoms, 11 bands, 712 irreducible k-points): 32 s on 4 vCPUs (AMD EPYC).", "Together these used 9.5 vCPU-hours."]}}